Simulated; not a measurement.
{"film": "amorphous InGaZnO₄ (cooled at 3 K/ps)", "defect": "one added H", "method": "Plane-wave PAW DFT in VASP 6.6.1, with the potentials In_d, Ga_d_GW, Zn, O and H, at 450 eV, in a periodic amorphous cell of about 72 metal atoms, made self-consistent at the one k-point (¼, ¼, ¼). Each run begins with a rough one in PBEsol, which in a charged cell gives a BRMIX warning, as it starts from neutral atoms. Every run is a single point at a structure that r²SCAN relaxed in our DFT code, in a cell that a learned potential had quenched. A defect's structure is a minimum from a search about one site. It needn't be the lowest there, nor its charge the stable one. The cell has one defect for about 100 O, and a uniform background cancels any charge. Its O are matched to the perfect film's by the least movement, which also names any vacant site, and a distance from the defect is from the nearest of that site and its H. r²SCAN and LAK are meta-GGAs, and HSE06 is a screened hybrid. A shift is a core electron's binding energy, as XPS sees it, less its element's mean in the perfect cell. An initial-state shift has no hole, and is that of the depth of r²SCAN's 1s level, for the metals too. A shift with the hole comes from the cost in total energy of taking an electron from one atom's O 1s, In 3d, Ga 2p or Zn 2p shell and out of the cell, while the valence electrons relax, without spin, and the atoms and the other core electrons are held. That cost less the 1s level's depth is set against its mean over eight O, or two atoms of that metal, drawn at random from the perfect cell, and the difference is added to the initial-state shift. A defect's cell is aligned with the perfect one on the levels of the half of the atoms that lie furthest from the defect. The atoms described are any hydroxyl's O, the nearest metal to any H on metal and, where electrons are trapped, the nearby metal or pair of metals whose spheres gain most s electrons in r²SCAN. Beside an H, those must also match the metals that hold the electrons in our DFT code. If that leaves no O or no metal, the most changed one is added, which is that within 4 Å whose 1s level the defect moves most, up or down. In, Ga and Zn count as bonded to O within 2.65, 2.35 and 2.5 Å, and to H within 2.45, 2.2 and 2.25, and H to O within 1.3.", "film's_making": "The film is modelled by 8 cubic, periodic and stoichiometric cells of 168 atoms, with no surface and no hydrogen of their own. A learned potential cooled each from a melt, at 3 K/ps from 1,900 to 700 K, at no pressure. r²SCAN relaxed the cells to zero pressure, though a cube keeps a shear stress of about 1 GPa, and aged them: it put a vacancy (neutral, and +2) or a proton at each O, or a hydride beside each metal atom, relaxed, undid that and relaxed again, and kept any form that was over 0.04 eV lower with no O–O or metal–metal bond. A wider search can still find lower ones. A sputtered or ALD film isn't made so, and its structure may differ.", "known_errors": "An initial-state shift can have the wrong sign beside a defect: in our first 450 or so defects, r²SCAN's hole added 0.4 to 1.0 eV at a hydroxyl, and took 0.3 to 1.0 eV from a metal with trapped electrons, 0.2 ± 0.1 from a hydride's metal and 0.1 ± 0.2 from an O beside a vacancy. Beside a charged defect that was alone, with no free carriers, the shifts would be roughly 0.2 eV higher for each positive charge and lower for each negative one, which can be 100% of them, and that isn't added. The few drawn atoms leave the zero of the shifts with a hole unsure by about 0.04 eV, or 8% of a shift of 0.5 eV. In five defects' cells, a cutoff of 600 eV or four k-points moved r²SCAN's shifts by at most 0.01 eV, or 2% of their mean size. Between gases, such shifts were within about 5% of those of PySCF with all electrons, though each metal had only two or three gases. No larger cell was tried, and no second code has repeated a film.", "lab_check": "Against hydroxyls' measured O 1s shifts in eight crystalline hydroxides and oxyhydroxides, r²SCAN's were 14% (0.16 eV) off on average, mostly too small, which passes our bar of 25%. LAK's and HSE06's were 12% off. In amorphous InGaZnO₄, ZnGa₂O₄ and ZnAl₂O₄, seven separations of O 1s from a metal's line, less the same in that metal's own oxide, were 92% (0.23 eV) off in r²SCAN, which misses that bar, though the sources themselves scatter by 0.1 to 0.3 eV. The shifts of metal–metal bonds in GaSe and InSe had the right sign and were 33% too small, but are too few for a test. No shift at a vacancy or a hydride was checked.", "series": "XPS shifts: added H atoms in amorphous InGaZnO₄ (cooled at 3 K/ps)", "cell": {"name": "cell 7, site 81", "atoms_with_no_defect": "In24 Ga24 Zn24 O96", "side_Å": 12.9, "film's_density_g/cm³": 5.88}, "charge": "−1", "hydrogen_is": "a hydroxyl", "atoms_within_4_Å_of_the_defect_or_described_below,_by_their_numbers_in_this_cell,_xyz_in_Å": "H 168: 0.00 0.00 0.00; O 106: -0.96 -0.10 0.11; Ga 31: -1.34 -0.51 1.89; Zn 69: -1.54 -1.43 -1.29; O 117: 1.99 0.37 -1.46; O 125: 0.15 -1.32 2.55; O 91: -1.10 1.27 -2.36; Zn 59: 0.55 0.30 -2.85; Zn 55: -0.70 2.63 -1.11; Ga 27: 2.76 -1.17 -0.62; O 81: -0.26 -1.50 -2.78; O 161: -0.94 -3.17 -0.61; Ga 45: 2.48 2.08 -0.96; O 116: -1.42 1.06 2.87; O 104: -0.78 3.23 0.74; In 21: 1.02 -3.04 -1.36; O 154: 2.37 2.50 0.84; O 164: 3.54 -0.38 0.90; O 138: 1.11 3.09 -1.71; Zn 51: 1.11 -0.08 3.61; O 162: -3.07 -1.07 2.06; O 156: -3.45 -1.29 -1.50", "about_this_form": ["Its H is bonded as at charge +1, and metals nearby trap the two further electrons. Except in Ga-rich films with no In, such forms nearly always lie over their site's form at +1 in HSE06, even with the Fermi level at the conduction edge."], "atoms": [{"line": "O 1s of atom 106", "is": "a hydroxyl's O", "neighbours_(and_how_many_O_each_metal_has)": "Ga at 1.87 Å (4 O), Zn at 2.01 Å (4 O); H at 0.969 Å", "from_the_defect_Å": 0.97, "in_the_perfect_film": "Ga at 1.85 Å (4 O), Zn at 1.96 Å (4 O), Zn at 2.06 Å (4 O), Zn at 2.27 Å (4 O)", "moved_from_there_Å": 0.44, "initial-state_shift_in_r²SCAN_eV": 0.94, "of_which_the_change_from_the_perfect_film_eV": 0.93, "shift_with_the_hole_eV": {"r²SCAN": 1.79, "LAK": 1.92, "HSE06": 1.8}}, {"line": "In 3d of atom 21", "is": "a metal with a share of the trapped electrons", "neighbours": "O at 2.10, 2.25, 2.42 and 2.45 Å; nearest metal Ga at 2.66 Å", "from_the_defect_Å": 3.48, "in_the_perfect_film": "O at 2.01, 2.09, 2.17, 2.25 and 2.35 Å; nearest metal Zn at 3.06 Å", "moved_from_there_Å": 0.33, "s_electrons_gained_in_r²SCAN": 0.17, "initial-state_shift_in_r²SCAN_eV": 0.15, "of_which_the_change_from_the_perfect_film_eV": 0.0, "shift_with_the_hole_eV": {"r²SCAN": -0.43, "LAK": -0.41, "HSE06": -0.47}}, {"line": "Ga 2p of atom 27", "is": "a metal with a share of the trapped electrons", "neighbours": "O at 1.88, 1.90 and 1.91 Å; nearest metal In at 2.66 Å", "from_the_defect_Å": 3.06, "in_the_perfect_film": "O at 1.77, 1.82, 1.85 and 1.94 Å; nearest metal Ga at 2.89 Å", "moved_from_there_Å": 0.5, "s_electrons_gained_in_r²SCAN": 0.05, "initial-state_shift_in_r²SCAN_eV": 0.06, "of_which_the_change_from_the_perfect_film_eV": 0.29, "shift_with_the_hole_eV": {"r²SCAN": -0.48, "LAK": -0.52, "HSE06": -0.53}}], "other_atoms_within_4_Å": {"columns": "the atom (and its neighbours), its distance from the defect in Å, its initial-state shift in r²SCAN, and the change in that from the perfect film, in eV", "rows": ["Ga 31 (4 O) 2.37 -0.09 0.35", "Zn 69 (4 O) 2.46 -0.20 -0.16", "O 117 (Ga2Zn) 2.49 -0.01 -0.14", "O 125 (GaZn2) 2.87 -0.14 0.15", "O 91 (GaZn2) 2.90 -0.33 0.11", "Zn 59 (4 O) 2.92 -0.30 0.01", "Zn 55 (4 O) 2.94 0.21 -0.07", "O 81 (InGaZn2) 3.17 -0.15 -0.42", "O 161 (InZn2) 3.37 -0.59 -0.32", "Ga 45 (4 O) 3.38 -0.38 -0.05", "O 116 (InGaZn) 3.38 0.04 0.19", "O 104 (In3Zn) 3.40 0.31 0.03", "O 154 (In2Ga) 3.55 -0.48 -0.03", "O 164 (InGa3) 3.67 -0.39 -0.15", "O 138 (GaZn2) 3.70 -0.36 0.12", "Zn 51 (4 O) 3.77 0.16 0.14", "O 162 (InGaZn) 3.85 -0.08 0.22", "O 156 (InZn3) 3.98 0.28 0.06"]}, "initial-state_shifts_in_r²SCAN_of_the_cell's_95_O_other_than_a_hydroxyl's": {"mean_change_from_the_perfect_film_of_the_12_within_4_Å_eV": -0.01, "greatest_eV": {"here": 0.94, "at_the_same_sites_in_the_perfect_film": 0.86}, "number_over_+0.8_eV": {"here": 1, "at_the_same_sites_in_the_perfect_film": 2}}, "rough_addition_to_the_shifts_beside_the_defect_if_it_were_alone,_with_no_background_or_free_carriers,_as_a_point_charge_in_the_film's_calculated_static_permittivity_eV": -0.2, "mean_seconds_for_one_hole_on_16_vCPUs,_with_the_last_two_starting_from_r²SCAN's_orbitals": {"the start in PBEsol": 214, "r²SCAN": 382, "LAK": 437, "HSE06": 2350}, "run_times": ["r²SCAN ground state, with core levels and field gradients, in VASP, 2 runs (168 to 169 atoms): 614 to 1,044 s each on 16 vCPUs (AMD EPYC, Intel Xeon).", "single points with a core hole in r²SCAN, then LAK, then HSE06, in VASP, 3 runs (169 atoms): 2,423 to 3,971 s each on 16 vCPUs (AMD EPYC, Intel Xeon).", "LAK ground state, with core levels and field gradients, in VASP (169 atoms): 634 s on 16 vCPUs (AMD EPYC).", "HSE06 ground state, with core levels and field gradients, in VASP (169 atoms): 3,948 s on 16 vCPUs (AMD EPYC)."]}